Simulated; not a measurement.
{"material": "amorphous SiO₂/largely crystalline HfO₂ with an oxide layer of 75% C and 25% La", "family": "dipole layers between amorphous silica and largely crystalline hafnia", "design": {"dopant": "La", "codopant": "C", "share": 75}, "added_cations_1e14_per_cm2": {"C": 5.44, "La": 1.81}, "method": "Learned potentials made this structure. NEP89 quenched the two films, and PET-MAD relaxed them, and then, with every mass set to 25 u, melted the middle of the stack at 5000 K, held it at 3200 K for 4.5 ps, cooled it to 1400 K in 9 ps and then to 100 K, and relaxed it. r²SCAN at 500 eV (PAW, Γ point, dipole correction) then relaxed it for up to 12 steps, towards 0.12 eV/Å. Atoms tagged 0 stayed where the potentials put them, and those tagged 2 moved as one body. The undoped stacks' and crystalline oxides' values were calculated beforehand in the DFT code, with the same PAW files. A threshold shift is the vacuum step of a blank, which is the same stack with a layer of HfO₂, less this stack's. In trials with C alone, no chain of bonds joined the silica to the hafnia in 12 of 16 cells. The shift of such a cell is that of two separate faces with the oxide between them, and not of a bonded gate stack. About half of the carbon was free CO₂.", "check_against_measurements": "This method missed its check: for six elements, differences between mean shifts were 0.32 V off, where 0.25 was allowed and predicting no change gives 0.44. That supports a large change's direction, and not its size. The other quantities are unchecked.", "limits": "There is no silicon channel, gate metal or fixed charge, and the layer was put at the interface by hand. The potentials have no explicit long-range electrostatics. PET-MAD's energies favour large dipoles more than r²SCAN's do, so it probably exaggerates differences between layers. The slab's free faces can set its gap. The melt's height is fixed by an assumed volume for each oxide, which the added thickness mostly repeats.", "note": "This is one small glass. Its step scatters from glass to glass by 0.6 to 1.2 V, depending on the layer, so only the mean of many is a prediction. A state's shares are as the DFT code divides it among the atoms, and another division would give other shares.", "zero_of_the_shifts": "The blank only adds HfO₂ to HfO₂, which should shift nothing, yet its vacuum step lies 0.26 ± 0.05 V from that of the stack with no layer, for an unknown cause. So the zero of these shifts is unsure by about that much, and those from the blank were mostly more negative than the measured ones.", "r2SCAN": {"vacuum_step_hafnia_less_silica_eV": 2.452, "slab_gap_eV": 1.551, "highest_filled_state_shares": {"O": 0.95, "Si": 0.0, "Hf": 0.04, "La": 0.0, "C": 0.0}, "lowest_empty_state_shares": {"O": 0.66, "Si": 0.27, "Hf": 0.0, "La": 0.0, "C": 0.07}, "threshold_shift_V": -4.277, "largest_force_left_eV_per_angstrom": 2.76, "dopants": {"C": {"effective_coordination_number": 2.09, "oxygen_bond_angstrom": 1.181, "share_of_its_oxygens_on_Si": 0.15, "share_of_its_oxygens_on_Hf": 0.0}, "La": {"effective_coordination_number": 5.87, "oxygen_bond_angstrom": 2.401, "share_of_its_oxygens_on_Si": 0.1, "share_of_its_oxygens_on_Hf": 0.9}}, "Si_O_Si_bridges": 46, "oxygens_on_one_Si": 3, "O_O_bonds": 0}, "structure_from_the_learned_potentials": {"cell_angstrom": [10.5, 10.5, 30.0], "elements": "O Si O O O O O O Si Si O O O Si O O O Si O O Si O O O Si Si O Si Si Si Si O O O O O O Si Si O Si O Si O O O O O Si Si O O O Si O O O Si O O Si O Si O O Si Si O O O O O Hf O O O Hf O O O O O O O O O Hf O Hf O O O O O O O Hf O O O O O Hf O Hf O O O Hf O Hf Hf Hf O O O Hf O Hf Hf O O O Hf Hf O Hf O Hf O O Hf O O O Hf O Hf Hf Hf O Hf O O La O O C C O O O O C O O O O O C C O O La O C O", "tags": "11000011000111110101000110110001100010001001010111000100100101010110100021211122221122221212212211122111121222221212111121122122212211111212211111111111111111111111111", "positions_angstrom": [[1.076, 2.64, 17.027], [0.771, 1.15, 9.193], [7.84, 9.416, 5.631], [8.157, 5.403, 7.42], [1.144, 0.239, 5.878], [3.814, 4.537, 5.618], [6.916, 8.727, 10.182], [6.848, 0.917, 9.621], [5.002, 1.686, 6.153], [2.759, 5.348, 6.581], [5.724, 2.92, 5.407], [4.636, 1.822, 12.14], [4.768, 10.177, 10.312], [4.624, 0.217, 11.851], [7.413, 6.171, 11.165], [5.634, 7.31, 12.158], [7.448, 3.324, 8.928], [7.097, 7.765, 11.478], [1.737, 1.59, 8.0], [3.126, 10.25, 12.363], [8.158, 5.497, 5.792], [0.932, 2.723, 5.68], [3.029, 6.828, 5.999], [9.321, 4.685, 9.936], [9.476, 9.464, 11.67], [9.995, 9.21, 8.683], [9.729, 8.779, 10.231], [1.289, 3.06, 11.338], [6.322, 9.556, 6.197], [4.019, 7.942, 6.615], [8.679, 4.283, 8.47], [5.115, 5.759, 10.004], [8.278, 8.488, 12.416], [1.177, 5.092, 6.48], [6.14, 9.698, 7.815], [0.122, 8.522, 5.635], [1.305, 1.773, 12.368], [4.744, 5.787, 8.477], [5.435, 4.437, 5.862], [9.903, 0.354, 8.733], [5.809, 5.803, 11.448], [5.652, 0.36, 5.536], [0.051, 3.935, 6.257], [5.237, 4.457, 12.158], [9.838, 3.474, 7.652], [5.097, 3.011, 9.938], [8.956, 8.503, 7.671], [1.572, 0.197, 10.267], [1.631, 0.22, 11.891], [6.224, 2.298, 9.024], [4.578, 7.365, 8.051], [5.369, 8.294, 5.783], [9.338, 4.465, 5.304], [7.538, 10.478, 13.108], [8.583, 6.984, 5.392], [2.973, 9.179, 6.524], [0.548, 2.518, 10.009], [1.333, 9.26, 6.481], [5.412, 1.902, 7.698], [2.838, 3.558, 11.234], [9.041, 8.372, 6.049], [5.985, 10.226, 12.67], [1.845, 1.586, 6.38], [8.056, 0.279, 14.515], [5.596, 4.886, 7.424], [4.426, 3.231, 11.377], [6.149, 9.957, 9.422], [3.397, 1.702, 5.97], [0.419, 9.716, 12.399], [3.217, 5.222, 8.163], [0.969, 8.95, 8.038], [6.674, 5.241, 5.163], [6.477, 7.743, 24.411], [4.106, 2.486, 21.083], [10.434, 6.004, 24.784], [4.069, 6.042, 21.191], [7.989, 9.474, 19.651], [6.906, 0.71, 19.15], [2.376, 9.501, 24.831], [5.18, 9.492, 24.78], [2.694, 4.245, 23.007], [10.475, 4.256, 22.821], [1.365, 9.532, 21.011], [6.556, 9.483, 21.03], [2.376, 5.995, 24.825], [7.95, 0.746, 23.02], [6.476, 0.744, 24.407], [7.622, 9.497, 24.837], [0.342, 4.278, 20.779], [10.481, 0.747, 22.824], [9.318, 9.535, 21.214], [10.426, 2.508, 24.775], [2.7, 0.746, 23.016], [4.083, 7.754, 19.198], [5.231, 7.737, 22.822], [7.953, 7.75, 23.026], [2.812, 9.448, 19.562], [2.224, 5.963, 14.027], [1.451, 0.384, 18.806], [5.223, 4.242, 22.814], [2.37, 2.5, 24.826], [4.044, 9.483, 21.192], [5.396, 0.786, 20.662], [6.584, 5.999, 20.857], [10.229, 4.234, 17.523], [10.483, 7.762, 22.831], [1.605, 7.761, 19.147], [7.947, 4.252, 23.014], [3.814, 5.994, 23.298], [7.617, 2.497, 24.826], [9.065, 6.0, 23.31], [1.226, 4.249, 24.404], [2.824, 6.098, 19.564], [5.229, 0.739, 22.819], [9.297, 2.375, 21.154], [5.179, 5.988, 24.776], [5.487, 7.715, 20.681], [9.382, 0.6, 19.148], [0.22, 7.767, 20.702], [8.124, 6.077, 19.335], [5.175, 2.495, 24.773], [5.213, 3.844, 15.846], [1.309, 2.502, 20.575], [1.232, 7.75, 24.414], [1.227, 0.749, 24.409], [6.95, 4.232, 19.108], [3.816, 9.496, 23.303], [7.622, 5.993, 24.835], [9.06, 2.501, 23.301], [4.092, 4.517, 19.12], [10.432, 9.508, 24.795], [3.81, 2.496, 23.296], [9.445, 4.147, 19.39], [8.385, 3.325, 13.38], [6.889, 7.796, 19.097], [8.032, 2.482, 19.462], [4.611, 7.164, 15.505], [6.472, 4.244, 24.402], [0.246, 0.739, 20.67], [9.069, 9.5, 23.315], [2.701, 7.748, 23.019], [5.471, 4.249, 20.622], [4.112, 0.508, 19.099], [9.351, 6.037, 21.095], [10.284, 0.866, 17.035], [9.655, 7.102, 14.761], [9.911, 4.09, 14.945], [6.053, 4.529, 15.435], [10.453, 5.116, 10.488], [9.707, 8.709, 16.425], [1.353, 4.688, 18.853], [1.422, 6.009, 21.051], [0.594, 6.055, 10.129], [9.653, 7.886, 15.606], [8.927, 2.647, 17.453], [6.888, 5.215, 15.012], [8.551, 0.307, 11.844], [0.31, 4.367, 11.614], [1.46, 5.663, 16.194], [5.618, 7.709, 15.319], [9.132, 3.717, 14.16], [6.627, 8.244, 15.123], [6.578, 2.5, 20.902], [2.825, 2.512, 18.758], [9.346, 7.894, 19.266], [1.846, 5.81, 15.104], [8.989, 5.767, 17.485]]}, "structure_after_r2SCAN": {"cell_angstrom": [10.5, 10.5, 30.0], "elements": "O Si O O O O O O Si Si O O O Si O O O Si O O Si O O O Si Si O Si Si Si Si O O O O O O Si Si O Si O Si O O O O O Si Si O O O Si O O O Si O O Si O Si O O Si Si O O O O O Hf O O O Hf O O O O O O O O O Hf O Hf O O O O O O O Hf O O O O O Hf O Hf O O O Hf O Hf Hf Hf O O O Hf O Hf Hf O O O Hf Hf O Hf O Hf O O Hf O O O Hf O Hf Hf Hf O Hf O O La O O C C O O O O C O O O O O C C O O La O C O", "tags": "11000011000111110101000110110001100010001001010111000100100101010110100021211122221122221212212211122111121222221212111121122122212211111212211111111111111111111111111", "positions_angstrom": [[-0.081, 1.921, 16.404], [0.762, 1.15, 9.194], [7.84, 9.416, 5.631], [8.157, 5.403, 7.42], [1.144, 0.239, 5.878], [3.814, 4.537, 5.618], [6.911, 8.684, 10.19], [6.826, 0.896, 9.633], [5.002, 1.686, 6.153], [2.759, 5.348, 6.581], [5.724, 2.92, 5.407], [4.494, 1.792, 12.058], [4.741, 10.134, 10.286], [4.531, 0.184, 11.818], [7.35, 6.045, 11.057], [5.692, 7.254, 12.153], [7.448, 3.324, 8.928], [7.156, 7.645, 11.437], [1.737, 1.59, 8.0], [3.057, 10.195, 12.335], [8.158, 5.497, 5.792], [0.932, 2.723, 5.68], [3.029, 6.828, 5.999], [9.323, 4.725, 9.905], [9.437, 9.346, 11.686], [9.995, 9.21, 8.683], [9.76, 8.775, 10.208], [1.246, 3.046, 11.329], [6.322, 9.556, 6.197], [4.019, 7.942, 6.615], [8.679, 4.283, 8.47], [5.046, 5.752, 10.001], [8.432, 8.184, 12.301], [1.177, 5.092, 6.48], [6.14, 9.698, 7.815], [0.122, 8.522, 5.635], [1.268, 1.76, 12.351], [4.744, 5.787, 8.477], [5.435, 4.437, 5.862], [9.903, 0.354, 8.733], [5.757, 5.762, 11.432], [5.652, 0.36, 5.536], [0.051, 3.935, 6.257], [5.155, 4.428, 12.124], [9.838, 3.474, 7.652], [5.098, 3.012, 9.922], [8.956, 8.503, 7.671], [1.554, 0.201, 10.262], [1.571, 0.199, 11.89], [6.226, 2.286, 9.03], [4.578, 7.365, 8.051], [5.369, 8.294, 5.783], [9.338, 4.465, 5.304], [7.391, 10.683, 13.071], [8.583, 6.984, 5.392], [2.973, 9.179, 6.524], [0.499, 2.514, 9.995], [1.333, 9.26, 6.481], [5.412, 1.902, 7.698], [2.778, 3.554, 11.139], [9.041, 8.372, 6.049], [5.892, 10.264, 12.651], [1.845, 1.586, 6.38], [8.012, -0.005, 14.488], [5.596, 4.886, 7.424], [4.353, 3.219, 11.33], [6.141, 9.919, 9.437], [3.397, 1.702, 5.97], [0.359, 9.709, 12.4], [3.217, 5.222, 8.163], [0.969, 8.95, 8.038], [6.674, 5.241, 5.163], [5.323, 6.948, 23.857], [2.952, 1.699, 20.484], [9.279, 5.209, 24.23], [2.936, 5.242, 20.628], [6.829, 8.675, 19.096], [5.741, -0.088, 18.6], [1.221, 8.705, 24.277], [4.026, 8.697, 24.226], [1.539, 3.45, 22.453], [9.32, 3.461, 22.267], [0.215, 8.739, 20.464], [5.412, 8.677, 20.471], [1.221, 5.199, 24.271], [6.795, -0.049, 22.466], [5.321, -0.052, 23.853], [6.467, 8.702, 24.283], [-0.815, 3.498, 20.252], [9.326, -0.048, 22.27], [8.167, 8.736, 20.647], [9.271, 1.712, 24.221], [1.545, -0.05, 22.462], [2.919, 6.962, 18.652], [4.076, 6.942, 22.268], [6.798, 6.955, 22.472], [1.656, 8.647, 19.031], [2.062, 4.948, 13.839], [0.312, -0.415, 18.255], [4.069, 3.447, 22.26], [1.215, 1.704, 24.272], [2.902, 8.685, 20.633], [4.244, -0.014, 20.111], [5.458, 5.202, 20.271], [9.076, 3.41, 17.057], [9.328, 6.966, 22.277], [0.436, 6.963, 18.599], [6.792, 3.456, 22.46], [2.659, 5.199, 22.744], [6.462, 1.701, 24.272], [7.91, 5.205, 22.756], [0.072, 3.454, 23.85], [1.663, 5.307, 19.033], [4.074, -0.056, 22.265], [8.136, 1.57, 20.597], [4.024, 5.193, 24.222], [4.332, 6.919, 20.128], [8.219, -0.196, 18.601], [-0.94, 6.975, 20.162], [6.978, 5.291, 18.796], [4.02, 1.7, 24.219], [4.031, 1.994, 16.281], [0.131, 1.703, 20.031], [0.077, 6.955, 23.86], [0.072, -0.046, 23.855], [5.764, 3.412, 18.509], [2.661, 8.7, 22.749], [6.467, 5.198, 24.281], [7.905, 1.705, 22.747], [2.932, 3.746, 18.542], [9.277, 8.713, 24.241], [2.656, 1.701, 22.742], [8.249, 3.379, 18.869], [7.228, 2.167, 12.846], [5.715, 7.002, 18.508], [6.87, 1.67, 18.931], [3.949, 6.373, 15.828], [5.317, 3.449, 23.848], [-0.919, -0.06, 20.141], [7.914, 8.705, 22.761], [1.546, 6.953, 22.465], [4.311, 3.455, 20.056], [2.958, -0.304, 18.549], [8.202, 5.245, 20.536], [9.165, 0.061, 16.504], [8.691, 5.923, 14.382], [8.747, 3.213, 14.252], [4.748, 2.808, 15.864], [10.453, 5.113, 10.501], [8.836, 7.628, 15.94], [0.189, 3.883, 18.339], [0.274, 5.223, 20.52], [0.607, 6.056, 10.176], [8.709, 6.694, 15.257], [7.761, 1.869, 16.912], [5.422, 3.585, 15.329], [8.456, 0.158, 11.844], [0.251, 4.336, 11.601], [0.766, 4.962, 15.788], [4.931, 6.969, 15.673], [7.986, 2.679, 13.59], [5.897, 7.575, 15.45], [5.424, 1.711, 20.35], [1.686, 1.709, 18.256], [8.174, 7.079, 18.719], [1.419, 4.954, 14.817], [7.938, 5.005, 16.867]]}, "run_times": ["melt and quench of 2 cells with the learned potential PET-MAD, 64 runs (167 atoms): 2,798 to 6,594 s each on 4 vCPUs (AMD EPYC, Intel Xeon).", "r²SCAN relaxation, 121 runs (167 atoms): 194 to 1,022 s each on 16 vCPUs (AMD EPYC, Intel Xeon).", "HSE06 single point, 4 runs (167 atoms): 457 to 934 s each on 16 vCPUs (AMD EPYC, Intel Xeon)."]}